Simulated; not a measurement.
{"formula": "YPtSb", "space_group": "F-43m", "property": "relaxed structure and ground state", "method": {"name": "rev-vdW-DF2", "program": "VASP 6.6.1", "in_general": "The crystal is relaxed with density functional theory in VASP, a plane-wave PAW code, using rev-vdW-DF2, a nonlocal van der Waals functional, with spin. DFT starts from a learned potential's guess (PET-MAD or PET-OMat) where that lies near the starting structure, and from the starting structure too where the guess goes far. A few collinear magnetic orders are tried wherever a moment survives, and the relaxation keeps the starting symmetry unless such an order lowers it. All this is at 0 K, for perfectly ordered crystals, without zero-point energy, spin–orbit coupling or a Hubbard U. VASP gives the energies, forces and stresses, and our own optimiser moves the atoms and the cell, with the stress corrected for the finite cutoff."}, "values": {"volume_Å3_per_atom": 23.76, "density_g_per_cm3": 9.45, "formation_energy_eV_per_atom": -1.211, "band_gap_eV": 0.11, "least_direct_gap_eV": 0.11, "magnetic_order": "none"}, "structure": {"cell": {"a": 6.582}, "sites": [["Y", "4a", 0, 0, 0], ["Pt", "4c", 0.25, 0.25, 0.25], ["Sb", "4b", 0.5, 0.5, 0.5]], "relaxed_in": "rev-vdW-DF2", "starting_structure": "a measured one from the Crystallography Open Database", "before_relaxation": {"space_group": "F-43m", "cell": {"a": 6.516}, "sites": [["Y", "4a", 0, 0, 0], ["Pt", "4c", 0.25, 0.25, 0.25], ["Sb", "4b", 0.5, 0.5, 0.5]]}}, "measured": ["Measured at an unlisted temperature: a = 6.516 Å (Proc. Rare Earth Res. Conf., 11th 2, 642, 1974; COD 1537831). The relaxed volume is 3.1% larger."], "notes_on_the_results": {"notes": ["Relaxed YPtSb: space group F-43m, 3 atoms in the primitive cell, 23.76 Å³ per atom, 9.45 g/cm³", "Neighbours: Y has 4 Pt at 2.85 Å and 6 Sb at 3.29 Å. Pt has 4 Sb at 2.85 Å and 4 Y at 2.85 Å. Sb has 4 Pt at 2.85 Å and 6 Y at 3.29 Å.", "Formation energy: −1.211 eV per atom, from hcp Y (space group P6_3/mmc), fcc Pt (space group Fm-3m) and rhombohedral Sb (space group R-3m).", "Magnetism: no moments survive from a start with parallel spins.", "Band gap (rev-vdW-DF2): 0.11 eV, direct, at Γ."]}, "run_times": {"this_calculation": ["VASP, rev-vdW-DF2 single point, 3 runs (3 atoms): from 31 s (7×7×7 k-mesh) to 76 s (4×4×4 k-mesh, spin-polarised, light settings) on 16 vCPUs (AMD EPYC), summing to 2.4 min.", "The learned potential PET-OMat, finite-difference Hessian to precondition DFT's relaxation (3 atoms): 7 s on 4 vCPUs (AMD EPYC).", "VASP, rev-vdW-DF2 relaxation (3 atoms, 7×7×7 k-mesh, 3 steps): 88 s on 16 vCPUs (AMD EPYC).", "VASP, rev-vdW-DF2 single point with band energies (3 atoms, 7×7×7 k-mesh, bands at 76 k-points): 38 s on 16 vCPUs (AMD EPYC).", "Together these used 72 vCPU-minutes."]}}